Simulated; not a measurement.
{"formula": "K2MgPuSe4", "space_group": "P2/m", "property": "magnetic ground state among collinear orders", "method": {"name": "r²SCAN+rVV10", "program": "dft", "known_error": "On compounds of Ce, Yb and the actinides in our tests, it told rightly whether a magnet has a net moment or is an antiferromagnet in 29 of 41, and gave moments to 30 of 43 that have no magnetic order."}, "notes": ["The moments are spins alone, and a site's is that within a sphere whose radius is about 0.4 of its atom's shortest bond.", "A label such as Se1 counts that element's sites, in the structure's order.", "The values with spin–orbit coupling rest on a further run, with no atom moved and the spins started along c. All the others leave it out. A small change in an actinide's spin doesn't show that the coupling matters little.", "A partly filled 5f shell has several states in r²SCAN, and a calculation can end in one that is up to 0.1 eV per atom above the lowest, with another gap and another ranking of the magnetic orders.", "The moments on plutonium are the spins alone, without the orbital moment, which opposes the spin and is usually as large or larger. The real moments on plutonium, and their order, may be quite different, or they may vanish. With five 5f electrons plutonium's real moment is about 1 μB at most, and with six it is zero, so a larger spin here doesn't mean a larger real moment.", "The fillings of the 5f orbitals in these states weren't compared, so some of the difference between them may not be a coupling of the spins.", "r²SCAN puts the filled 5f levels of plutonium too high and the empty ones too low, so the real gap may be much wider than r²SCAN's."], "caution": "Some of these results are doubtful; see the notes after them.", "structure": {"cell": {"a": 7.002, "b": 4.175, "c": 7.911, "beta": 107.72}, "sites": [["K", "1a", 0, 0, 0], ["K", "1e", 0.5, 0.5, 0], ["Mg", "1f", 0, 0.5, 0.5], ["Pu", "1g", 0.5, 0, 0.5], ["Se", "2m", 0.2327, 0, 0.6996], ["Se", "2n", 0.2611, 0.5, 0.2955]], "relaxed_in": "r²SCAN+rVV10", "starting_structure": "a calculated one from the Alexandria database"}, "values": {"magnetic_order": "antiferromagnetic", "kind_of_order_is_decided_in_this_method": true, "net_moment_μB_per_formula_unit": 0.0, "site_moments_μB": {"Pu": [4.21, -4.21], "Se1": [0.08, -0.08]}, "with_spin_orbit": {"sizes_of_spin_moments_μB": {"Pu": 3.94}}, "without_it_on_the_same_k_points": {"sizes_of_spin_moments_μB": {"Pu": 4.21}}, "list_of_orders": [{"order": "the ground state's order (spins opposed in all of the Pu–Pu pairs at 4.16 Å, none at 7.02 Å and none at 7.92 Å)", "energy_meV_per_magnetic_atom": -37}, {"order": "spins opposed in all of the Pu–Pu pairs at 4.16 Å, none at 7.02 Å and all at 7.92 Å", "energy_meV_per_magnetic_atom": -37}, {"order": "spins opposed in all of the Pu–Pu pairs at 4.16 Å, all at 7.02 Å and none at 7.92 Å", "energy_meV_per_magnetic_atom": -34}, {"order": "spins opposed in all of the Pu–Pu pairs at 4.16 Å, all at 7.02 Å and all at 7.92 Å", "energy_meV_per_magnetic_atom": -34}, {"order": "parallel spins", "energy_meV_per_magnetic_atom": 0}]}, "ground_state": {"method": "r²SCAN+rVV10", "program": "dft", "energy_above_hull_meV_per_atom": 15}, "notes_on_the_results": {"notes": ["By their coarse meshes of k-points, the list's energies can be several meV off.", "Spins are opposed in all of the Pu–Pu pairs at 4.18 Å. The spins form alternating (010) layers, 4.2 Å apart.", "This is the lowest state found from eight collinear starts. The list's distances and energies, per Pu, are from rougher runs with fewer k-points, on the structure relaxed from parallel spins. With the two compared states relaxed and with the full k-points, this state lies 41 meV per Pu below parallel spins. The list leaves out further states, from −2.0 up."]}}